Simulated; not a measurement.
{"film": "amorphous SiOₓ with x = 1.5", "guest": "Mo", "method": "Plane-wave PAW DFT in our DFT code, at Γ, in fixed periodic cells with one added atom of the guest. Many starts were proposed by a learned potential, and r²SCAN found every structure here, with a cutoff of 330 eV, coarse grids and a held total spin. Energies are single points at those structures, with a free spin and the program's search for lower electronic states, in r²SCAN, r²SCAN+rVV10 and PBEsol at 570 eV, and in HSE06 and DD-PBE0 at 510 eV. (The cutoffs are smooth, and the program's warnings quote their upper ends, 10% higher.) Another method may prefer another site, spin or path than r²SCAN's. DD-PBE0 is PBE0 with 1/ε∞ of exact exchange, here 0.39. A full shell with a wide gap was tested for a magnetic state only in r²SCAN. There is no spin–orbit coupling, and no thermal or zero-point term. A cell's highest filled and lowest empty Kohn–Sham levels are given where they lie at the guest, shifted for its images, which can put them outside the gap.", "cells": "The film is modelled by 5 periodic cells, with no surface, which were chosen from 12 for a low energy and a wide gap. Each was built from chosen groups, with no dangling bond, by Wooten, Winer and Weaire's bond switching on our own rough springs, at a chosen 2.2 g/cm³, so its chemistry is assumed, and a deposited film has more defects. The learned potential PET-MAD-S 1.6 then relaxed each, with or without a brief anneal, and kept whichever of 60 or more local disturbances lowered it, and r²SCAN+rVV10 relaxed it to zero stress. This record uses 2 of them.", "check_against_measurements": "We found no measured energy of solution or charge level to check these against. Ten ions' bonds in silica, two silicate glasses and As₂Se₃ were a mean of 3.7% from those in X-ray absorption, and mostly too long, which missed our mark of 3%. The measured ions have compensating charges nearby, which these lack, and six are in a glass of another composition.", "known_errors": "Cells scatter by a median 0.14 eV, and in 10 trials another seed's first search moved the stablest energy by a mean of 0.15 eV (each about 6% of a typical one), and at worst by 0.65 eV. In cells four times as large, 9 energies at charge +1 moved by a mean of 0.02 eV (about 1%), 16 at +2 by 0.10 eV (2%), and 10 at higher charges by 0.25 eV (5%), and at worst by 0.53 eV. About a tenth of charged sites have a potential that is centred away from the guest, and can be further off. VASP's r²SCAN, at the same structures, differed from 21 energies of solution by a mean of 0.04 eV (1.5%). A search twice as hard found a site over 0.1 eV lower for 16 of 81 charges, and ended that much higher for 3. Real films have rarer and deeper sites, and other defects, than a few small cells do, and their density may differ.", "film_alone": {"atoms_in_a_cell": {"Si": 44, "O": 66}, "density_g_per_cm3": 2.22, "r²SCAN_permittivity_at_Γ_as_a_median_of_three_cells": {"static": 4.45, "optical": 2.58}, "gap_at_Γ_eV": {"r²SCAN": 3.25, "r²SCAN+rVV10": 3.2, "PBEsol": 2.83, "HSE06": 4.02, "DD-PBE0": 5.84}}, "definitions": "An energy of solution is that of moving one atom from its own crystal (bcc Mo, relaxed in each semilocal method on a dense mesh), or from the vacuum, to the lowest site found in a cell. Any electrons go to or from the middle of that method's gap. A real contact sets another Fermi level, and each eV higher adds the charge × 1 eV, so a negative energy needn't mean that the metal dissolves. A charge is the whole cell's, and needn't be the guest's oxidation state. Its images are corrected by Kumagai and Oba's scheme. Charges from 0 to +3 were tried. A learned potential relaxed over 100 starts in a cell, in its voids and its bonds, and at each charge r²SCAN relaxed the lowest few and some others. In cell 1 r²SCAN also started from low sites found there for Ru. The guest replaces no atom, so a slow reaction with the film could end lower. A charge has values only if r²SCAN leaves no loose electron, hole or spin in the film in at least half of the cells, though the film's own bonds may take up or give a pair of electrons. A level under 0 or over the gap lies in a band. Two of the film's atoms count as bonded up to 0.33 Å over their covalent radii's sum, unless both are Si, Ge, B or P and they share two or more N, O or C neighbours. A bond is listed as broken or made only if their distance also changes by over 0.5 Å, and a metal's contacts with metals, Si or Ge aren't listed.", "stablest_charge_at_mid-gap": {"r²SCAN": "0", "r²SCAN+rVV10": "0", "PBEsol": "0", "HSE06": "0", "DD-PBE0": "0"}, "its_mean_energy_of_solution_eV": {"from_its_crystal": {"r²SCAN": 2.99, "r²SCAN+rVV10": 2.95, "PBEsol": 2.75}, "from_the_free_atom": {"r²SCAN": -2.63, "r²SCAN+rVV10": -3.03, "HSE06": -2.23, "DD-PBE0": -1.63}}, "references'_moments_μB": {"the_free_atom": 6.0}, "mean_charge_levels_over_the_valence_edge_eV": {"r²SCAN+rVV10": {"+2/+1": -0.37}, "PBEsol": {"+2/0": -0.45}, "HSE06": {"+2/+1": 0.18, "+1/0": 0.89}, "DD-PBE0": {"+2/+1": 1.18, "+1/0": 2.15}}, "methods_agree_on": {"the_stablest_charge": true, "the_sign_from_its_crystal": true, "the_sign_from_the_free_atom": true}, "by_charge": {"0": {"mean_from_its_crystal_eV": {"r²SCAN": 2.99, "r²SCAN+rVV10": 2.95, "PBEsol": 2.75}, "mean_from_the_free_atom_eV": {"r²SCAN": -2.63, "r²SCAN+rVV10": -3.03, "HSE06": -2.23, "DD-PBE0": -1.63}, "r²SCAN_lowest_sites": {"cell 1": {"from_its_crystal_eV": 3.22, "film's_bonds_changed": {"broken": {"Si–Si": 2}, "made": {"Si–O": 1}}, "neighbours_Å": "O 2.15, Si 2.23, Si 2.41, Si 2.44, Si 2.45, O 2.46", "cell's_moment_μB": 0, "highest_filled_level": {"over_the_film's_valence_edge_eV": 1.34, "share_on_the_guest": 0.52}, "lowest_empty_level": {"over_the_film's_valence_edge_eV": 3.22, "share_on_the_guest": 0.3}, "atoms_within_3.6_Å_of_the_guest_xyz": "O -2.01 0.72 0.26; Si 2.22 0.26 -0.05; Si 0.96 -2.21 -0.02; Si 0.78 2.30 0.31; Si 0.45 0.39 -2.37; O -0.65 -2.33 0.48; Si -2.05 1.86 -1.03; O -1.58 -0.19 2.63; O 2.55 1.98 0.41; Si -2.83 0.32 1.66; Si -0.21 2.60 -2.18; O -0.47 -0.54 -3.46; O 0.75 3.31 -1.00; O 1.88 -2.81 1.19"}, "cell 2": {"from_its_crystal_eV": 2.75, "film's_bonds_changed": {"broken": {"Si–Si": 2}}, "neighbours_Å": "Si 2.25, Si 2.28, Si 2.32, O 2.34, Si 2.58", "cell's_moment_μB": 0, "highest_filled_level": {"share_on_the_guest": 0.51}, "lowest_empty_level": {"over_the_film's_valence_edge_eV": 2.56, "share_on_the_guest": 0.38}, "atoms_within_3.6_Å_of_the_guest_xyz": "Si 0.37 -2.00 -0.98; Si -1.14 0.32 -1.94; Si -0.07 -1.44 1.82; O 2.15 0.85 0.39; Si -2.53 -0.40 0.29; Si 2.05 -0.10 1.78; O -0.95 2.89 0.22; O -0.51 2.00 2.59; O -1.65 1.88 -2.22; O -0.75 -3.14 -1.19; O -3.01 -0.44 1.90; O 1.66 -2.72 -1.63"}}}, "+1": {"mean_from_its_crystal_eV": {"r²SCAN": 4.12, "r²SCAN+rVV10": 4.06, "PBEsol": 4.65}, "mean_from_the_free_atom_eV": {"r²SCAN+rVV10": -1.92, "PBEsol": -2.47, "HSE06": -1.11, "DD-PBE0": -0.86}, "r²SCAN_lowest_sites": {"cell 1": {"charge_correction_in_that_eV": 0.37, "film's_bonds_changed": {"broken": {"Si–Si": 1, "Si–O": 1}, "made": {"Si–O": 1, "Si–Si": 1}}, "neighbours_Å": "O 2.15, O 2.21, Si 2.76", "cell's_moment_μB": 5.0, "guest's_Hirshfeld_moment_μB": 4.03, "highest_filled_level": {"over_the_film's_valence_edge_eV": 0.51, "share_on_the_guest": 0.43}, "lowest_empty_level": {"over_the_film's_valence_edge_eV": 2.01, "share_on_the_guest": 0.35}, "atoms_within_3.6_Å_of_the_guest_xyz": "O -0.97 1.39 1.32; O 0.84 -1.60 -1.28; Si 2.65 0.57 0.53; Si 2.47 -1.28 -0.99; O -2.69 -1.56 0.27; O -0.70 2.50 -1.78; Si 0.07 2.18 2.40; Si -2.66 1.58 1.14; O -1.52 -2.27 -1.97; Si 0.00 -2.39 -2.47; Si 1.95 2.74 1.20"}, "cell 2": {"from_its_crystal_eV": 3.86, "charge_correction_in_that_eV": 0.34, "film's_bonds_changed": {"broken": {"Si–Si": 1}}, "neighbours_Å": "Si 2.25, Si 2.35, O 2.46, Si 2.46, Si 2.51, O 2.53", "cell's_moment_μB": 1.0, "guest's_Hirshfeld_moment_μB": 0.72, "highest_filled_level": {"over_the_film's_valence_edge_eV": -0.7, "share_on_the_guest": 0.45}, "lowest_empty_level": {"over_the_film's_valence_edge_eV": 0.41, "share_on_the_guest": 0.5}, "atoms_within_3.6_Å_of_the_guest_xyz": "Si -0.80 0.06 -2.11; Si 0.53 -2.08 -0.97; O 2.38 0.54 0.32; Si 0.45 -1.62 1.80; Si -2.41 -0.66 0.26; O -0.58 2.46 0.07; O -0.22 1.63 2.40; Si 2.46 -0.33 1.76; O -1.28 1.61 -2.39; Si -1.61 2.72 -1.21; O -2.74 -0.82 1.89; Si -0.34 3.06 1.62; O 1.98 -2.56 -1.43; Si -1.58 -1.06 3.00; O -0.46 -3.29 -1.30"}}}, "+2": {"mean_from_its_crystal_eV": {"r²SCAN": 6.1, "r²SCAN+rVV10": 6.03, "PBEsol": 6.48}, "mean_from_the_free_atom_eV": {"r²SCAN+rVV10": 0.05, "PBEsol": -0.63, "HSE06": 0.73, "DD-PBE0": 0.88}, "r²SCAN_lowest_sites": {"cell 1": {"from_its_crystal_eV": 6.24, "charge_correction_in_that_eV": 1.43, "film's_bonds_changed": {"broken": {"Si–Si": 1, "Si–O": 1}, "made": {"Si–O": 1, "Si–Si": 1}}, "neighbours_Å": "O 2.17, O 2.24, O 2.29, O 2.30, Si 3.24", "cell's_moment_μB": 4.0, "guest's_Hirshfeld_moment_μB": 3.41, "lowest_empty_level": {"over_the_film's_valence_edge_eV": 0.48, "share_on_the_guest": 0.69}, "atoms_within_3.6_Å_of_the_guest_xyz": "O -0.44 1.99 -0.73; O 0.86 -2.05 -0.27; O -0.72 0.64 2.07; O 0.17 0.22 -2.28; Si 0.41 1.87 -2.15; Si 2.53 -1.84 0.04; Si 2.88 -0.03 1.50; O -2.59 1.84 0.71; Si -2.45 0.89 2.04; Si 0.10 -2.98 -1.45; Si -1.68 2.94 -0.05; O -1.43 -2.90 -1.00; O 2.00 1.96 -2.03; Si 0.24 1.43 3.28; Si 0.91 -0.84 -3.37; O -2.50 -2.23 1.30"}, "cell 2": {"from_its_crystal_eV": 5.96, "charge_correction_in_that_eV": 1.33, "film's_bonds_changed": {"broken": {"Si–Si": 1}}, "neighbours_Å": "Si 2.30, O 2.31, Si 2.35, O 2.37, Si 2.38", "cell's_moment_μB": 0, "lowest_empty_level": {"over_the_film's_valence_edge_eV": -0.22, "share_on_the_guest": 0.51}, "atoms_within_3.6_Å_of_the_guest_xyz": "Si 0.54 -1.98 -1.05; O -1.95 -0.38 1.18; Si -0.93 0.20 -2.15; O 2.27 0.71 0.00; Si 0.58 -1.59 1.68; Si -2.64 -0.43 -0.31; O -0.65 2.79 -0.06; Si 2.46 -0.08 1.48; O -0.27 1.85 2.23; Si -1.43 -0.90 2.72; O -1.19 1.78 -2.47; O -0.46 -3.18 -1.38; O 1.95 -2.37 -1.69"}}}}, "charges_with_no_value": {"+3": "In r²SCAN a hole lies in the film, or in a new bond between its anions, in most or all of the cells."}, "doubts": ["Some of these results are doubtful; see the notes after them."], "notes_on_the_results": {"doubts": ["No lower charge than the stablest was tried.", "At charge +1 in cell 1, the film ends 0.75 eV lower in r²SCAN once the guest is taken out again, and that gain isn't counted.", "At charge +1, the cells' sites rank quite differently in PBEsol and DD-PBE0 than in r²SCAN, so the mean there is probably too high, and its levels unsure.", "At charge +2 in cell 1, the film ends 0.75 eV lower in r²SCAN once the guest is taken out again, and that gain isn't counted.", "At charge +2, the cells' sites rank quite differently in PBEsol and DD-PBE0 than in r²SCAN, so the mean there is probably too high, and its levels unsure."]}, "run_times": ["the guest's starting places, by geometry alone, 2 runs: 11 s each on 4 vCPUs (AMD EPYC).", "relaxations with a learned potential, and not DFT, 16 runs (111 atoms): 6 to 40 s each on one shared H100.", "relaxations at each charge, in r²SCAN at the searches' cutoff, in our DFT code, 2 runs (111 atoms): 3,245 to 4,588 s each on 16 vCPUs (AMD EPYC, Intel Xeon 6975P-C).", "relaxations at each charge, in r²SCAN at the searches' cutoff, in our DFT code, 5 runs (111 atoms): 354 to 1,658 s each on 4 vCPUs (AMD EPYC, AMD EPYC 9755).", "single points in r²SCAN, then r²SCAN+rVV10, then PBEsol, with the search for lower states, in our DFT code, 8 runs (110 to 111 atoms): 56 to 584 s each on 8 vCPUs (AMD EPYC, Intel Xeon).", "single points in HSE06, then DD-PBE0, with the search for lower states, in our DFT code, 2 runs (110 atoms): 13 to 14 s each on one H200.", "relaxations of the film with the guest taken out, in r²SCAN at the searches' cutoff, in our DFT code, 2 runs (110 atoms): 207 to 256 s each on 4 vCPUs (AMD EPYC, AMD EPYC 9755).", "single points in r²SCAN, with the search for lower states, in our DFT code (110 atoms): 126 s on 8 vCPUs (AMD EPYC).", "single points in HSE06, then DD-PBE0, with the search for lower states, in our DFT code, 6 runs (111 atoms): 29 to 47 s each on one H100.", "the free atom in r²SCAN, in our DFT code (1 atoms): 24 s on 8 vCPUs (AMD EPYC).", "the free atom in r²SCAN+rVV10, in our DFT code (1 atoms): 32 s on 8 vCPUs (AMD EPYC).", "the free atom in PBEsol, in our DFT code (1 atoms): 15 s on 8 vCPUs (AMD EPYC).", "the free atom in HSE06, in our DFT code (1 atoms): 23 s on 8 vCPUs (AMD EPYC).", "the free atom in DD-PBE0, in our DFT code (1 atoms): 85 s on 8 vCPUs (Intel Xeon).", "the guest's own crystal, relaxed in r²SCAN, in our DFT code (1 atoms): 11 s on 8 vCPUs (AMD EPYC).", "the guest's own crystal, relaxed in r²SCAN+rVV10, in our DFT code (1 atoms): 14 s on 8 vCPUs (AMD EPYC).", "the guest's own crystal, relaxed in PBEsol, in our DFT code (1 atoms): 8 s on 8 vCPUs (AMD EPYC)."]}